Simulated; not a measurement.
{"material": "amorphous Zr₄₁Ti₃₄Ni₂₅", "family": "amorphous metals", "design": {"base": "Zr", "second": "Ni", "second_percent": 25, "third": "Ti", "third_percent": 34, "fourth": null, "fourth_percent": 0}, "nominal_atomic_percent": {"Ni": 25.0, "Ti": 34.0, "Zr": 41.0}, "method": "One cell of this glass, which learned potentials quenched from the melt and DFT then relaxed. One cell's values scatter about the glass's. So fast a quench leaves more disorder than a real glass has, and the composition may really crystallise or unmix. VASP then calculated the cells in r²SCAN at one k-point, without spin. A cell counts as relaxed if no force is over 0.15 eV/Å. For the moduli, our DFT code relaxed the atoms of this cell further, to a tolerance of 0.01 eV/Å, in r²SCAN at one k-point, at VASP's volume and with spin treated as in VASP. No atom moved by more than 0.09 Å. Our DFT code then relaxed the atoms again under each of six strains, at ±1%. A cell gives no moduli if an atom then moves by over 0.15 Å. One k-point is coarse for a metal, so a finer mesh could move the moduli either way. The moduli are Voigt's averages, an upper bound. Neighbours are counted within the mean of their solid-angle shells, and their means are over the atoms. The mean bond length averages each kind of bond's median. The formation energy is from the elements' crystals and molecules, whose runs had their own cutoff and k-meshes, with no correction.", "check_against_measurements": {"summary": "Against measurements on amorphous metals, this method's mean error, and its root-mean-square error in a change, were: density 3% high and 9% (31 cases); Young's modulus 9% low and 17% (58 cases, and 2 with no value). Over amorphous materials of all sorts, they were 1% high and 2% for 50 bond lengths, and 1% high and 13% for 53 coordination numbers. No formation energy or thermal conductivity was compared. Magnetisations were compared almost only for alloys rich in Fe, Co and Ni. The spins start parallel, so a dilute alloy can keep a moment here and really be no ferromagnet, as Co₄₅Y₅₅ did, with 0.12 T. Moduli for which DFT relaxed the atoms under strain, as here, weren't compared with measurements. In those that were, a learned potential proposed how the atoms shift, which relaxes them less fully, and so gives stiffer values. So this record's method is probably further below measured moduli, on average, than that comparison shows.", "properties": {"density": {"bar": "missed, with an error in a change of 9%, against a bar of 5.5% and 80% for predicting no change", "least_change_taken_as_resolved": "10%"}, "Young's modulus": {"bar": "unchecked", "least_change_taken_as_resolved": "22%"}}}, "atoms_in_the_cell": {"Ni": 25, "Ti": 34, "Zr": 41}, "density_g_per_cm3": 6.337, "youngs_modulus_gpa": 63.575, "mean_coordination": 12.26, "mean_bond_length_angstrom": 2.938, "formation_energy_ev_per_atom": -0.108, "bulk_modulus_gpa": 114.964, "shear_modulus_gpa": 22.579, "failures": [], "structure_from_the_learned_potential": {"cubic_cell_side_angstrom": 12.171, "positions_angstrom": {"Ni": [[4.059, 10.982, 5.051], [9.714, 7.966, 8.984], [1.146, 0.615, 2.673], [9.531, 11.5, 11.69], [0.891, 0.362, 10.707], [0.371, 7.724, 3.513], [0.266, 1.957, 8.532], [6.972, 10.389, 2.202], [3.806, 5.231, 10.069], [4.836, 1.485, 11.091], [6.956, 6.96, 10.986], [2.643, 6.702, 1.854], [9.776, 4.68, 6.89], [3.16, 3.259, 5.131], [8.831, 9.224, 6.825], [0.123, 4.597, 9.509], [8.113, 2.819, 9.779], [3.616, 1.89, 2.838], [6.381, 8.17, 6.82], [4.726, 9.217, 8.552], [2.633, 1.779, 7.209], [3.975, 3.583, 11.942], [8.146, 0.904, 5.557], [0.144, 2.837, 1.241], [6.311, 5.031, 2.596]], "Ti": [[10.045, 2.674, 5.534], [3.336, 4.338, 2.262], [11.615, 0.303, 0.645], [5.189, 8.826, 10.814], [11.226, 6.167, 7.908], [0.007, 2.587, 11.037], [10.332, 3.177, 8.675], [5.953, 3.957, 10.224], [10.423, 0.651, 9.849], [0.01, 7.247, 10.133], [8.336, 11.062, 4.175], [5.545, 6.499, 8.76], [2.608, 8.695, 3.63], [7.331, 8.578, 9.062], [0.419, 10.403, 2.775], [0.957, 7.744, 6.002], [2.833, 0.9, 4.876], [4.826, 6.854, 3.116], [5.432, 9.506, 3.911], [7.518, 10.115, 11.633], [5.324, 3.428, 4.049], [5.407, 1.607, 8.844], [3.103, 11.348, 2.737], [7.895, 2.277, 3.595], [8.03, 1.035, 8.099], [1.849, 10.588, 0.399], [0.347, 1.232, 5.918], [8.392, 6.716, 6.987], [8.908, 10.658, 9.13], [0.553, 5.496, 2.397], [6.113, 11.146, 9.46], [0.834, 11.842, 8.32], [8.204, 0.276, 1.515], [7.397, 0.76, 10.934]], "Zr": [[7.083, 7.941, 1.434], [2.615, 2.681, 9.663], [11.399, 9.278, 7.728], [10.213, 11.923, 6.701], [2.471, 5.752, 4.77], [7.283, 3.865, 7.312], [5.808, 0.386, 3.458], [10.682, 0.534, 3.525], [3.692, 11.546, 7.468], [9.472, 2.43, 12.025], [1.769, 4.976, 11.816], [5.99, 2.646, 1.132], [10.252, 3.612, 2.55], [6.721, 10.712, 6.596], [1.229, 10.573, 5.571], [10.638, 8.982, 4.797], [9.996, 6.854, 2.366], [7.754, 8.107, 4.443], [5.564, 1.525, 6.086], [3.309, 11.483, 10.376], [0.843, 3.919, 6.883], [5.294, 11.695, 0.518], [4.932, 5.991, 0.193], [8.01, 5.066, 0.675], [3.828, 8.358, 6.263], [1.993, 9.253, 8.622], [0.306, 7.992, 0.835], [4.191, 9.0, 1.274], [9.515, 7.944, 11.55], [8.709, 5.495, 9.723], [11.216, 5.63, 4.94], [2.255, 6.261, 8.325], [10.958, 5.196, 11.995], [8.254, 5.054, 4.363], [4.188, 4.014, 7.483], [11.732, 10.147, 10.709], [5.646, 5.92, 5.649], [9.81, 9.951, 1.764], [0.948, 3.022, 3.746], [2.484, 1.552, 0.561], [2.629, 7.848, 11.097]]}}, "structure_relaxed_by_dft": {"cubic_cell_side_angstrom": 12.144, "positions_angstrom": {"Ni": [[4.001, 11.209, 4.989], [9.733, 7.935, 8.894], [1.035, 0.575, 2.746], [9.492, 11.399, 11.673], [1.037, 12.121, 10.833], [0.077, 7.942, 3.639], [0.077, 1.966, 8.147], [6.919, 10.329, 2.19], [3.623, 5.194, 10.199], [4.792, 1.492, 11.208], [6.826, 6.969, 10.947], [2.729, 6.627, 1.754], [9.758, 4.662, 6.932], [3.138, 3.418, 5.306], [8.732, 9.32, 6.884], [0.207, 4.55, 9.514], [8.0, 2.84, 9.902], [4.116, 1.87, 2.093], [6.336, 8.13, 6.78], [4.791, 9.275, 8.378], [2.588, 1.731, 7.11], [3.941, 3.463, 12.057], [8.196, 0.882, 5.65], [0.059, 2.759, 1.135], [6.457, 5.192, 2.608]], "Ti": [[10.266, 2.727, 5.569], [3.39, 4.303, 2.316], [11.532, 0.256, 0.708], [4.976, 8.658, 10.639], [11.179, 6.178, 7.874], [0.054, 2.259, 10.801], [10.278, 3.17, 8.775], [5.863, 3.936, 10.254], [10.363, 0.571, 9.799], [12.1, 7.171, 10.106], [8.343, 11.029, 4.157], [5.46, 6.423, 8.73], [2.365, 8.614, 3.366], [7.303, 8.484, 9.03], [0.169, 10.379, 2.824], [0.903, 7.764, 6.002], [3.173, 1.357, 4.282], [4.8, 6.854, 3.144], [5.322, 9.66, 3.887], [7.376, 10.032, 11.512], [5.315, 3.47, 3.995], [5.364, 1.554, 8.994], [2.997, 11.289, 2.753], [7.953, 2.24, 3.723], [8.015, 1.095, 8.171], [1.859, 10.323, 0.486], [0.644, 1.19, 5.651], [8.419, 6.787, 6.915], [8.875, 10.633, 9.09], [0.641, 5.684, 2.488], [6.141, 11.134, 9.315], [0.941, 11.99, 8.44], [8.255, 0.277, 1.54], [7.381, 0.683, 10.968]], "Zr": [[7.077, 7.904, 1.344], [2.583, 2.599, 9.592], [11.462, 9.396, 7.841], [10.291, 12.058, 6.719], [2.5, 5.814, 4.781], [7.271, 3.929, 7.383], [5.9, 0.452, 3.453], [10.597, 0.6, 3.542], [3.697, 11.608, 7.457], [9.501, 2.384, 11.968], [1.672, 4.591, 12.006], [6.312, 2.719, 1.105], [10.194, 3.625, 2.58], [6.641, 10.726, 6.497], [1.348, 10.564, 5.519], [10.448, 8.999, 5.063], [9.947, 6.918, 2.424], [7.554, 8.092, 4.404], [5.614, 1.591, 6.114], [3.484, 11.369, 10.447], [0.877, 3.925, 6.855], [5.342, 11.706, 0.63], [4.963, 5.847, 0.216], [8.114, 5.116, 0.649], [3.761, 8.471, 6.128], [2.064, 9.252, 8.775], [0.172, 7.996, 0.859], [4.305, 8.948, 1.233], [9.458, 7.976, 11.45], [8.631, 5.491, 9.739], [11.155, 5.641, 4.911], [2.335, 6.264, 8.251], [10.945, 5.07, 11.884], [8.234, 5.06, 4.443], [4.24, 3.944, 7.581], [11.686, 10.076, 10.772], [5.547, 5.854, 5.648], [9.689, 9.89, 1.684], [0.936, 3.142, 3.604], [2.289, 1.344, 0.517], [2.5, 7.515, 11.282]]}}, "run_times": ["tight r²SCAN relaxation in our DFT code, 6 runs (100 atoms): 56 to 181 s each on 16 vCPUs (AMD EPYC, Intel Xeon).", "r²SCAN relaxations in our DFT code at a strain of each sign, 19 runs (100 atoms): 93 to 243 s each on 16 vCPUs (AMD EPYC)."]}